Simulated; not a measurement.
{"formula": "YTi2Co3", "space_group": "P4/mmm", "property": "magnetocrystalline anisotropy and orbital moments", "method": {"name": "r²SCAN with spin–orbit coupling, in the projected form, by second variation, summed by tetrahedra", "program": "dft", "known_error": "On 20 ferromagnetic metals in our tests, given their measured structures and orders, it had the measured easy direction for 16 and the anisotropy constant within a factor of two for 10, but another order can reverse its sign. r²SCAN has no unique form for spins that can tilt. On 60 random magnets with small cells, in the DFT code but with smearing, older PAW data and coarser k-meshes, the spin–orbit part in its multicollinear form, which we trust less, differed from the projected form's by a median of 21%, and had the other sign for 6. In the projected form, second variation came within 10% of self-consistent runs for 56 of the 58 of those that had both."}, "notes": ["The anisotropy is for 0 K, and includes the dipolar energy. We haven't tested the orbital moments against measurements.", "An element's sites are numbered as they come in the structure.", "The remaining notes are on the crystal's structure and ground state.", "r²SCAN puts the magnetic metals Cr, Fe and Co too low in energy beside many of their compounds, so one that has been made can seem unstable, most of all where that element is among its competing phases.", "r²SCAN can give a metal moments that are too large, or that the real one lacks, and can choose the wrong order."], "structure": {"cell": {"a": 3.079, "c": 9.555}, "sites": [["Y", "1a", 0, 0, 0], ["Ti", "2g", 0, 0, 0.3435], ["Co", "1d", 0.5, 0.5, 0.5], ["Co", "2h", 0.5, 0.5, 0.2073]], "relaxed_in": "r²SCAN", "starting_structure": "a calculated one from the Alexandria database"}, "values": {"anisotropy_constant_MJ_per_m3": -0.47, "anisotropy_energy_meV_per_magnetic_atom": -0.088, "easy_plane_at_right_angles_to": "c", "direction_is_clear_of_the_k_point_error": true, "field_that_turns_it_out_of_the_plane_T": 4.1, "spin_magnetisation_T": 0.29, "orbital_moments_μB": {"spins along c": {"Y": -0.007, "Ti": -0.012, "Co1": 0.045, "Co2": 0.045}, "spins along a": {"Y": -0.005, "Ti": -0.015, "Co1": 0.045, "Co2": 0.052}}}, "ground_state": {"method": "r²SCAN", "program": "dft", "energy_above_hull_meV_per_atom": 40, "magnetic_order": "ferromagnetic"}, "notes_on_the_results": {"notes": ["Spin–orbit coupling is added to the collinear state by second variation. In r²SCAN the spin moments within atomic spheres are Y −0.14, Ti −0.41, Co1 1.36, Co2 1.35 μB. The magnetic atoms are taken to be those of Co1 and Co2.", "The spins lie in the plane at right angles to c. Along c they cost 0.088 meV per magnetic atom more, so K = −0.47 MJ/m³.", "In meV per magnetic atom, the energy along a less that along c is made of −0.090 from spin–orbit coupling in second variation with smearing, −0.001 from removing the smearing and +0.002 from the dipolar fields between the atoms (without a sample's shape). Half the change in each element's spin–orbit energy is Y −0.005, Ti +0.003, Co −0.086. That splits what two elements cause together equally between them, and would add up to the first part if second order were exact.", "Orbital moments are means over a site's atoms, projected on orthogonalised (Löwdin) atomic orbitals, in second variation, and positive where parallel to the atom's spin.", "As a magnet it has no easy axis, and so no magnetic hardness.", "The dipolar part is summed over the spin density of the run without spin–orbit coupling. It leaves out each atom's field on itself, taking an atom to be all the points that lie nearest to it. With touching spheres as the atoms, it would be +0.004 meV per magnetic atom, in place of +0.002.", "In its projected form, r²SCAN sees the spin density only along the direction that is being tested, so a tilt of the spins away from that direction has no exchange field.", "The finest k-mesh has 3,456 points. The directions' energies are summed on it by tetrahedra, which have no smearing but converge more slowly with the k-mesh. The density, the spin and orbital moments and the elements' shares have a Gaussian smearing of 0.1 eV. The PAW data and the cutoff, of 561 eV, are the defaults of the DFT code."]}, "run_times": {"this_property": ["r²SCAN single point (6 atoms, 432 k-points, spin-polarised): 26 s on 4 vCPUs (Intel Xeon).", "NumPy and SciPy, dipolar sum over the spin density: 5 s on 4 vCPUs (Intel Xeon).", "r²SCAN single point with force-theorem magnetic anisotropy, continued from the converged state (6 atoms, 432 k-points, 3,456-point k-mesh for the non-self-consistent bands, spin-polarised): 3.4 min on 4 vCPUs (Intel Xeon).", "Together these used 16 vCPU-minutes."]}}